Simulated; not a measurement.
{"formula": "MoGe2", "space_group": "Pnma", "property": "vacancy", "of": {"defect": "Ge vacancy", "site": ["Ge", "4c", 0.1352, 0.25, 0.4597], "charge": 0}, "method": {"name": "r²SCAN supercell, relaxed in a fixed cell", "program": "dft", "known_error": "In 25 pure metals the vacancy's energy was 0.3 eV from the measured one on average and up to 1.1 eV off; no alloy or metallic compound was checked, and of magnetic compounds only two oxides, whose O vacancies were 0.3 and 0.9 eV too high."}, "notes": ["It is in a supercell of 48 atoms that repeats every 9.4 Å.", "In the compound the chemical potential of Ge is at most its element's, and wherever it is lower, the vacancy costs less by as much.", "An element's sites are numbered in the order in which the structure lists them."], "values": {"formation_energy_with_its_atom_put_in_its_element_eV": 2.46, "the_same_with_no_atom_moved_eV": 2.95, "element_as": "Ge (space group Fd-3m)", "change_of_net_moment_muB": 0.0}, "structure": {"cell": {"a": 6.349, "b": 3.462, "c": 8.575}, "sites": [["Mo", "4c", 0.2498, 0.25, 0.1711], ["Ge", "4c", 0.0632, 0.25, 0.8685], ["Ge", "4c", 0.1352, 0.25, 0.4597]], "relaxed_in": "r²SCAN", "starting_structure": "a measured one from the Crystallography Open Database"}, "ground_state": {"method": "r²SCAN", "program": "dft", "energy_above_hull_meV_per_atom": 0, "magnetic_order": "none"}, "notes_on_the_results": {"notes": ["Of the sites that DFT relaxed, the cheapest is Ge2.", "Relaxing moves the nearest atoms: 4 Ge by 0.05 to 0.23 Å inwards; 4 Mo by between 0.04 Å inwards and 0.08 Å outwards.", "A learned potential (PET-OMat) gave DFT its first guesses, and found no other low minimum by pushing the atoms around this vacancy. Also relaxed: Ge1, 0.85 eV higher (its largest move is Ge's 0.14 Å)."]}, "run_times": {"this_property": ["The learned potential PET-OMat, relaxations of a supercell with a vacancy (47 atoms, 2 defect positions): 26 s on 16 vCPUs (AMD EPYC).", "r²SCAN relaxation in a fixed cell, 4 runs (3×3×3 k-mesh): from 38 s (48 atoms, 5 steps) to 3.2 min (47 atoms, spin-polarised, 6 steps) on 16 vCPUs (AMD EPYC), summing to 5.8 min.", "r²SCAN single point, 8 runs: from 14 s (12 atoms, 864 k-points) to 2.6 min (47 atoms, 3×3×3 k-mesh, spin-polarised) on 16 vCPUs (AMD EPYC), summing to 14 min.", "r²SCAN single point (12 atoms, 108 k-points): 9 s on 4 vCPUs (AMD EPYC).", "Together these used 5.4 vCPU-hours.", "Its runs, timed or not, include those on the perfect crystal, but not any shared ones behind its element's energy."]}}